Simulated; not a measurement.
{"formula": "CuAu6Zn2", "space_group": "P4_2/mnm", "property": "optical response and colour of a metal", "method": {"name": "r²SCAN", "program": "dft", "known_error": "In our tests on 21 metals, its reflectance near 633 nm missed the measured one by 4 percentage points in the median, but by 19 to 28 in copper, TiN and AuAl₂, and in an earlier test by 38 in VN."}, "notes": ["The spectrum is that of independent particles, without local fields or spin–orbit coupling. The free electrons' damping isn't calculated, but taken as 0.1 eV. The transitions between bands are smeared by 0.1 eV, and their lifetimes, which would smooth peaks and dips, are left out.", "A reflectance is a flat surface's at normal incidence, and the colour is that of its mirror reflection in daylight. They and ε are means over polarisations. The film is free-standing and has that mean ε, and the sunlight is AM1.5G. The sphere is far smaller than the wavelength, and a value for a range is a mean over photon energy.", "r²SCAN puts the filled d bands of Au too high, so any transitions from them begin too low, in a true metal by some tenths of an eV.", "The lowest plasmon is taken as the first energy at which ε₁ rises through zero with an ε₂ under 2, or under 5 if that zero is sharp."], "structure": {"cell": {"a": 8.313, "c": 4.173}, "sites": [["Cu", "2a", 0, 0, 0], ["Au", "4f", 0.3621, 0.3621, 0], ["Au", "8i", 0.0147, 0.3225, 0], ["Zn", "4g", 0.3141, 0.6859, 0]], "relaxed_in": "r²SCAN", "starting_structure": "a calculated one from the Alexandria database"}, "values": {"unscreened_plasma_energy_of_free_electrons_eV": 7.62, "least_unscreened_plasma_energy_over_polarisations_eV": 7.3, "polarisation_of_plasmon_and_onset": "along c", "lowest_plasmon_eV": null, "interband_onset_eV": null, "reflectance_percent": {"450 nm": 52, "550 nm": 70, "633 nm": 87, "650 nm": 88}, "permittivity_at_633_nm": {"ε1": -15, "ε2": 4.6}, "interband_ε2": {"0.5 eV": 85, "0.75 eV": 37, "1 eV": 17, "1.25 eV": 11, "1.5 eV": 7.6, "2 eV": 3.8, "3 eV": 7.4, "5 eV": 4.7}, "plasmonic_quality_−ε1/ε2_at_633_nm": 3.3, "colour_CIELAB": {"L*": 88, "a*": 6, "b*": 17, "C*": 18}, "sunlight_absorbed_by_an_opaque_piece_percent": 19, "daylight_through_a_10_nm_film_percent": 48, "width_of_hyperbolic_range_eV": 0.0, "absorption_of_a_small_sphere_in_water_um2_per_um3": {"400 to 700 nm": 28, "700 to 1350 nm": 1.2}, "mean_interband_ε2_from_800_to_2500_nm": 27}, "ground_state": {"method": "r²SCAN", "program": "dft", "energy_above_hull_meV_per_atom": 2, "magnetic_order": "none"}, "notes_on_the_results": {"notes": ["The free electrons' plasma energy is 7.62 eV (7.3 across c and 8.2 along c). The plasmon is given for light polarised along c, where the crystal conducts best. That polarisation's ε₁ first rises through zero at 5.92 eV, but with an ε₂ of 4.5 that is too damped to count as a plasmon. With such a loss a zero counts only if its width is under a fifth of its energy, and this one's width is more than that energy. That polarisation has no plasmon up to 22 eV.", "Up to 8 eV, the mean ε₂ of the transitions between bands has a local peak of 7.3 at 3.0 eV. For light polarised along c, the ε₂ of the transitions between bands is already over 1 at 0.3 eV, the lowest energy that is looked at, so no onset is given.", "At 633 nm, depending on the polarisation, it reflects 86% across c and 90% along c, a contrast of 4 points.", "The absorption of a small sphere of it in water has no strong, clear peak between 0.5 and 5 eV, but rises to 84 μm² per μm³ by 5 eV. The sphere's plasmon needs ε₁ near −3.5 and a small ε₂.", "From 6.01 eV to 6.60 eV, ε₁ is negative for one polarisation and positive for another, and that is the widest of several such stretches. But to count as hyperbolic it has to be larger in size than ε₂ in both, and no such range is 0.05 eV wide. Within that stretch it comes nearest at 6.16 eV, where ε is 0.21 + 4.3i across c and −0.09 + 4.5i along c."]}, "run_times": {"this_property": ["r²SCAN single point with independent-particle optics (18 atoms, 216 k-points, 247 bands, k·p interpolation between the k-points): 3.9 min on 4 vCPUs (Intel Xeon 6975P-C)."]}}